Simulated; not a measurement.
{"series": "ZrO2 with n La on cation sites and n Ta on cation sites, in a cell of 32 formula units, stress-free", "what_changes": "the number n", "about": "These values are gathered from the members' own records, and the series may have further members that aren't given here. A pair of members is compared in the methods that have both. The methods disagree on it if two put it in opposite orders, each by more than any stated margin, and it's otherwise too close to tell if one is within that margin. Signs are counted likewise. A percentage is null where the mean size is within the margin. Agreement between methods doesn't show that they're right.", "quantities": [{"quantity": "the monoclinic (P2₁/c) phase's energy over the polar phase's, in meV per formula unit", "methods_and_checks": ["DFT, from structures that the learned potential PET-MAD proposed. Each semilocal functional has its own relaxations, and any other method is a single point on those of r²SCAN+rVV10. The nearest checks against measurements follow, for r²SCAN+rVV10. The tetragonal phase's energy over the monoclinic's at 0 K, against the heats of that change in hot HfO2 and ZrO2: 28% too high on 2 values (mark 30%); the change is 98% off. This missed our marks. Whether the dopants with which one lab found a high remanent polarisation (Y, La, Sr, Ba, Nd, Sm and Er) favour polar over monoclinic HfO2, at 6.25%, more than those with a low one (Al, Ga, In, Mg, Co and Ni): 42 of 42 pairs go the right way. This met our marks. The order within either group wasn't tested. Which way HfO2's phases move with more Y, Sr, Ba, Mg or Ce, against experiment: 5 of 6 go the right way. This met our marks. The wrong one is Mg's."], "members": [{"member": "n = 0 (Zr32O64)", "r²SCAN+rVV10": -34.2, "r²SCAN": -50.4, "PBEsol": -52.7, "LDA": -39.5, "HSE06": -62.7, "RPA@r²SCAN": -39.3}, {"member": "n = 1 (Zr30LaTaO64)", "r²SCAN+rVV10": -25.8, "r²SCAN": -40.8, "PBEsol": -43.8, "LDA": -31.0, "HSE06": -51.3}, {"member": "n = 2 (Zr28La2Ta2O64)", "r²SCAN+rVV10": -16.2, "r²SCAN": -32.0, "PBEsol": -34.5, "LDA": -20.6, "HSE06": -41.9}, {"member": "n = 4 (Zr24La4Ta4O64)", "note": "Its own record lists a doubt. The cell that is listed as the polar phase is strongly distorted, and lies 39% of the way to the tetragonal phase.", "r²SCAN": 10.3, "PBEsol": -5.9, "LDA": 5.5, "HSE06": 3.2}]}, {"quantity": "the tetragonal (P4₂/nmc) phase's energy over the polar phase's, in meV per formula unit", "methods_and_checks": ["DFT, from structures that the learned potential PET-MAD proposed. Each semilocal functional has its own relaxations, and any other method is a single point on those of r²SCAN+rVV10. The nearest checks against measurements follow, for r²SCAN+rVV10. The tetragonal phase's energy over the monoclinic's at 0 K, against the heats of that change in hot HfO2 and ZrO2: 28% too high on 2 values (mark 30%); the change is 98% off. This missed our marks. Whether the dopants with which one lab found a high remanent polarisation (Y, La, Sr, Ba, Nd, Sm and Er) favour polar over monoclinic HfO2, at 6.25%, more than those with a low one (Al, Ga, In, Mg, Co and Ni): 42 of 42 pairs go the right way. This met our marks. The order within either group wasn't tested. Which way HfO2's phases move with more Y, Sr, Ba, Mg or Ce, against experiment: 5 of 6 go the right way. This met our marks. The wrong one is Mg's."], "members": [{"member": "n = 0 (Zr32O64)", "r²SCAN+rVV10": 26.8, "r²SCAN": 30.4, "PBEsol": 26.0, "LDA": 10.1, "HSE06": 31.7, "RPA@r²SCAN": 24.3}, {"member": "n = 1 (Zr30LaTaO64)", "r²SCAN+rVV10": 23.1, "r²SCAN": 25.7, "PBEsol": 22.4, "LDA": 7.8, "HSE06": 28.0}, {"member": "n = 2 (Zr28La2Ta2O64)", "r²SCAN+rVV10": 7.6, "r²SCAN": 9.5, "PBEsol": 8.0, "LDA": -5.8, "HSE06": 12.1}, {"member": "n = 4 (Zr24La4Ta4O64)", "note": "Its own record lists a doubt. The cell that is listed as the polar phase is strongly distorted, and lies 39% of the way to the tetragonal phase.", "r²SCAN": -27.2, "PBEsol": -34.8, "LDA": -45.8, "HSE06": -24.8}]}, {"quantity": "the polar phase's gap, in eV", "methods_and_checks": ["DFT, from structures that the learned potential PET-MAD proposed. Each semilocal functional has its own relaxations, and any other method is a single point on those of r²SCAN+rVV10. The gap counts a defect's level. The nearest checks against measurements follow. The HSE06 gap, against a film of Hf0.5Zr0.5O2: 6% too high on 1 value (mark 10%). This met our marks."], "members": [{"member": "n = 0 (Zr32O64)", "r²SCAN+rVV10": 4.4, "r²SCAN": 4.4, "PBEsol": 3.87, "LDA": 3.9, "HSE06": 5.52, "G₀W₀@r²SCAN": 5.76}, {"member": "n = 1 (Zr30LaTaO64)", "r²SCAN+rVV10": 4.11, "r²SCAN": 4.13, "PBEsol": 3.61, "LDA": 3.6, "HSE06": 5.23}, {"member": "n = 2 (Zr28La2Ta2O64)", "r²SCAN+rVV10": 4.11, "r²SCAN": 4.12, "PBEsol": 3.6, "LDA": 3.59, "HSE06": 5.22}, {"member": "n = 4 (Zr24La4Ta4O64)", "note": "Its own record lists a doubt. The cell that is listed as the polar phase is strongly distorted, and lies 39% of the way to the tetragonal phase.", "r²SCAN+rVV10": 4.11, "r²SCAN": 4.19, "PBEsol": 3.63, "LDA": 3.43, "HSE06": 5.23}], "agreement": {"margin": 0.03, "all methods": {"on_each_member's_sign": {"agree": 4, "disagree": 0}, "on_each_pair's_order": {"agree": 3, "disagree": 2, "too_close_to_tell": 1}}, "r²SCAN against r²SCAN+rVV10": {"on_each_member's_sign": {"agree": 4, "disagree": 0}, "on_each_pair's_order": {"agree": 3, "disagree": 0, "too_close_to_tell": 3}, "mean_difference": 0.0275, "mean_absolute_difference_as_percent_of_the_mean_size": 0.7, "mean_absolute_difference_in_changes_between_members_as_percent_of_their_mean_size": 28.7}, "PBEsol against r²SCAN+rVV10": {"on_each_member's_sign": {"agree": 4, "disagree": 0}, "on_each_pair's_order": {"agree": 3, "disagree": 0, "too_close_to_tell": 3}, "mean_difference": -0.505, "mean_absolute_difference_as_percent_of_the_mean_size": 12.1, "mean_absolute_difference_in_changes_between_members_as_percent_of_their_mean_size": 18.4}, "LDA against r²SCAN+rVV10": {"on_each_member's_sign": {"agree": 4, "disagree": 0}, "on_each_pair's_order": {"agree": 3, "disagree": 0, "too_close_to_tell": 3}, "mean_difference": -0.553, "mean_absolute_difference_as_percent_of_the_mean_size": 13.2, "mean_absolute_difference_in_changes_between_members_as_percent_of_their_mean_size": 63.2}, "HSE06 against r²SCAN+rVV10": {"on_each_member's_sign": {"agree": 4, "disagree": 0}, "on_each_pair's_order": {"agree": 3, "disagree": 0, "too_close_to_tell": 3}, "mean_difference": 1.12, "mean_absolute_difference_as_percent_of_the_mean_size": 26.7, "mean_absolute_difference_in_changes_between_members_as_percent_of_their_mean_size": 3.4}}}, {"quantity": "the barrier to uniform reversal by the tetragonal structure, in meV per formula unit", "methods_and_checks": ["DFT, from structures that the learned potential PET-MAD proposed. Each semilocal functional has its own relaxations, and any other method is a single point on those of r²SCAN+rVV10. A barrier is its top over the starting state, so it leaves out the larger climb from any lower structure on the way. Barriers have no measured values. The nearest checks against measurements follow, for r²SCAN+rVV10. The steepest slope of a uniform reversal's energy against its polarisation, on the route where it's least, against the coercive fields along c of (111) HfO2 films with Ce, Y or Zr: 7.7 times as large on 5 values (mark 50%). This missed our marks. Films switch by nuclei and moving walls."], "members": [{"member": "n = 0 (Zr32O64)", "r²SCAN+rVV10": 42.2, "r²SCAN": 40.8, "PBEsol": 41.5, "LDA": 39.0, "HSE06": 41.1, "RPA@r²SCAN": 45.6}, {"member": "n = 1 (Zr30LaTaO64)", "r²SCAN+rVV10": 38.2, "r²SCAN": 37.5, "PBEsol": 36.4, "LDA": 34.4, "HSE06": 37.4}, {"member": "n = 2 (Zr28La2Ta2O64)", "note": "Its own record lists a doubt. The free path reaches the same state as the route by the tetragonal structure over a lower top whose rows are also in step, so that band's barrier may be only an upper bound. The rest of the free path needn't be uniform, though.", "r²SCAN": 26.5, "PBEsol": 28.4, "LDA": 26.3, "HSE06": 27.3}, {"member": "n = 4 (Zr24La4Ta4O64)", "note": "Its own record lists a doubt. The cell that is listed as the polar phase is strongly distorted, and lies 39% of the way to the tetragonal phase.", "r²SCAN": 23.1, "PBEsol": 13.1, "LDA": 13.2, "HSE06": 25.9}]}, {"quantity": "the barrier to uniform reversal across the cation planes, in meV per formula unit", "methods_and_checks": ["DFT, from structures that the learned potential PET-MAD proposed. Each semilocal functional has its own relaxations, and any other method is a single point on those of r²SCAN+rVV10. A barrier is its top over the starting state, so it leaves out the larger climb from any lower structure on the way. Barriers have no measured values. The nearest checks against measurements follow, for r²SCAN+rVV10. The steepest slope of a uniform reversal's energy against its polarisation, on the route where it's least, against the coercive fields along c of (111) HfO2 films with Ce, Y or Zr: 7.7 times as large on 5 values (mark 50%). This missed our marks. Films switch by nuclei and moving walls."], "members": [{"member": "n = 0 (Zr32O64)", "r²SCAN+rVV10": 129.1, "r²SCAN": 142.4, "PBEsol": 134.8, "LDA": 130.7, "HSE06": 163.8, "RPA@r²SCAN": 144.0}, {"member": "n = 1 (Zr30LaTaO64)", "r²SCAN+rVV10": 126.6, "r²SCAN": 139.0, "PBEsol": 130.7, "LDA": 127.8, "HSE06": 159.4}, {"member": "n = 2 (Zr28La2Ta2O64)", "r²SCAN+rVV10": 118.8, "r²SCAN": 130.3, "PBEsol": 122.8, "LDA": 121.0, "HSE06": 150.3}, {"member": "n = 4 (Zr24La4Ta4O64)", "note": "No value, as the reversed state relaxed to a structure nearer to the tetragonal phase."}], "agreement": {"margin": 2.0, "all methods": {"on_each_member's_sign": {"agree": 3, "disagree": 0}, "on_each_pair's_order": {"agree": 3, "disagree": 0}}, "r²SCAN against r²SCAN+rVV10": {"on_each_member's_sign": {"agree": 3, "disagree": 0}, "on_each_pair's_order": {"agree": 3, "disagree": 0}, "mean_difference": 12.4, "mean_absolute_difference_as_percent_of_the_mean_size": 9.9, "mean_absolute_difference_in_changes_between_members_as_percent_of_their_mean_size": 17.5}, "PBEsol against r²SCAN+rVV10": {"on_each_member's_sign": {"agree": 3, "disagree": 0}, "on_each_pair's_order": {"agree": 3, "disagree": 0}, "mean_difference": 4.6, "mean_absolute_difference_as_percent_of_the_mean_size": 3.7, "mean_absolute_difference_in_changes_between_members_as_percent_of_their_mean_size": 16.5}, "LDA against r²SCAN+rVV10": {"on_each_member's_sign": {"agree": 3, "disagree": 0}, "on_each_pair's_order": {"agree": 3, "disagree": 0}, "mean_difference": 1.67, "mean_absolute_difference_as_percent_of_the_mean_size": 1.3, "mean_absolute_difference_in_changes_between_members_as_percent_of_their_mean_size": 9.7}, "HSE06 against r²SCAN+rVV10": {"on_each_member's_sign": {"agree": 3, "disagree": 0}, "on_each_pair's_order": {"agree": 3, "disagree": 0}, "mean_difference": 33.0, "mean_absolute_difference_as_percent_of_the_mean_size": 26.4, "mean_absolute_difference_in_changes_between_members_as_percent_of_their_mean_size": 31.1}}}, {"quantity": "the barrier on the lowest free path found, in meV per formula unit", "methods_and_checks": ["DFT, from structures that the learned potential PET-MAD proposed. Each semilocal functional has its own relaxations, and any other method is a single point on those of r²SCAN+rVV10. A barrier is its top over the starting state, so it leaves out the larger climb from any lower structure on the way. On a free path the rows of atoms needn't reverse in step, so its barrier depends on the cell's size. The main method is r²SCAN+rVV10. The other methods have only the saddle that is highest in the main one. Barriers have no measured values. The nearest checks against measurements follow, for r²SCAN+rVV10. The steepest slope of a uniform reversal's energy against its polarisation, on the route where it's least, against the coercive fields along c of (111) HfO2 films with Ce, Y or Zr: 7.7 times as large on 5 values (mark 50%). This missed our marks. Films switch by nuclei and moving walls."], "members": [{"member": "n = 0 (Zr32O64)", "note": "Its rows are in step at its top.", "r²SCAN+rVV10": 42.2, "r²SCAN": 40.8, "PBEsol": 41.6, "HSE06": 40.9}, {"member": "n = 1 (Zr30LaTaO64)", "r²SCAN+rVV10": 31.9, "r²SCAN": 30.7, "PBEsol": 30.9, "LDA": 26.2, "HSE06": 31.7}, {"member": "n = 2 (Zr28La2Ta2O64)", "note": "Its rows are in step at its top.", "r²SCAN+rVV10": 23.3, "r²SCAN": 20.7, "PBEsol": 23.2, "LDA": 20.4, "HSE06": 22.1}, {"member": "n = 4 (Zr24La4Ta4O64)", "note": "Not every route had a reversed state to search towards. Its own record lists a doubt. The cell that is listed as the polar phase is strongly distorted, and lies 39% of the way to the tetragonal phase. In LDA no saddle was found near the free path's top, so it has no value there. The structure found as the free path's top lies no higher than an end of its path in r²SCAN (1.3 meV per formula unit) and HSE06 (-0.9 meV per formula unit), so it's no top there, and isn't given as a barrier.", "PBEsol": 1.5}]}, {"quantity": "the polarisation that reverses by the tetragonal structure, in μC/cm²", "methods_and_checks": ["DFT, from structures that the learned potential PET-MAD proposed. Each semilocal functional has its own relaxations, and any other method is a single point on those of r²SCAN+rVV10. The nearest checks against measurements follow, for r²SCAN+rVV10. The polarisation by the tetragonal route, against spontaneous ones inferred from Y-doped HfO2 films: 12% off on 3 values (mark 20%). This met our marks. That polarisation, against √3 times the remanent one of (111) HfO2 films with Ce, Y or Zr: 2.1 times as large on 5 values (mark 20%); the changes are 46% off; 2 of 2 go the right way. This missed our marks. A remanent value counts only the part of a film that is polar and switches."], "members": [{"member": "n = 0 (Zr32O64)", "r²SCAN+rVV10": 53.7, "r²SCAN": 51.7, "PBEsol": 54.5, "LDA": 56.4}, {"member": "n = 1 (Zr30LaTaO64)", "r²SCAN+rVV10": 52.5, "r²SCAN": 50.3, "PBEsol": 53.2, "LDA": 55.4}, {"member": "n = 2 (Zr28La2Ta2O64)", "r²SCAN+rVV10": 51.3, "r²SCAN": 48.9, "PBEsol": 51.9, "LDA": 53.9}, {"member": "n = 4 (Zr24La4Ta4O64)", "note": "Its own record lists a doubt. The cell that is listed as the polar phase is strongly distorted, and lies 39% of the way to the tetragonal phase.", "r²SCAN": 33.4, "LDA": 45.6}]}, {"quantity": "the polarisation that reverses across the cation planes, in μC/cm²", "methods_and_checks": ["DFT, from structures that the learned potential PET-MAD proposed. Each semilocal functional has its own relaxations, and any other method is a single point on those of r²SCAN+rVV10. The nearest checks against measurements follow, for r²SCAN+rVV10. The polarisation by the tetragonal route, against spontaneous ones inferred from Y-doped HfO2 films: 12% off on 3 values (mark 20%). This met our marks. That polarisation, against √3 times the remanent one of (111) HfO2 films with Ce, Y or Zr: 2.1 times as large on 5 values (mark 20%); the changes are 46% off; 2 of 2 go the right way. This missed our marks. A remanent value counts only the part of a film that is polar and switches."], "members": [{"member": "n = 0 (Zr32O64)", "r²SCAN+rVV10": 66.5, "r²SCAN": 67.8, "PBEsol": 66.2, "LDA": 66.1}, {"member": "n = 1 (Zr30LaTaO64)", "r²SCAN+rVV10": 66.9, "r²SCAN": 68.4, "PBEsol": 66.8, "LDA": 66.5}, {"member": "n = 2 (Zr28La2Ta2O64)", "r²SCAN+rVV10": 67.2, "r²SCAN": 68.9, "PBEsol": 67.3, "LDA": 67.1}, {"member": "n = 4 (Zr24La4Ta4O64)", "note": "No value, as the reversed state relaxed to a structure nearer to the tetragonal phase."}], "agreement": {"margin": 0.3, "all methods": {"on_each_member's_sign": {"agree": 3, "disagree": 0}, "on_each_pair's_order": {"agree": 2, "disagree": 0, "too_close_to_tell": 1}}, "r²SCAN against r²SCAN+rVV10": {"on_each_member's_sign": {"agree": 3, "disagree": 0}, "on_each_pair's_order": {"agree": 2, "disagree": 0, "too_close_to_tell": 1}, "mean_difference": 1.5, "mean_absolute_difference_as_percent_of_the_mean_size": 2.2, "mean_absolute_difference_in_changes_between_members_as_percent_of_their_mean_size": 57.1}, "PBEsol against r²SCAN+rVV10": {"on_each_member's_sign": {"agree": 3, "disagree": 0}, "on_each_pair's_order": {"agree": 2, "disagree": 0, "too_close_to_tell": 1}, "mean_difference": -0.1, "mean_absolute_difference_as_percent_of_the_mean_size": 0.2, "mean_absolute_difference_in_changes_between_members_as_percent_of_their_mean_size": 57.1}, "LDA against r²SCAN+rVV10": {"on_each_member's_sign": {"agree": 3, "disagree": 0}, "on_each_pair's_order": {"agree": 2, "disagree": 0, "too_close_to_tell": 1}, "mean_difference": -0.3, "mean_absolute_difference_as_percent_of_the_mean_size": 0.4, "mean_absolute_difference_in_changes_between_members_as_percent_of_their_mean_size": 42.9}}}]}